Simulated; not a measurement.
{"material": "amorphous As₂₉Ag₂₂Ge₁₉Se₃₀", "nominal_atomic_percent": {"Ag": 22.0, "As": 29.0, "Ge": 19.0, "Se": 30.0}, "how_its_cells_were_made": "The learned potential PET-MAD-S 1.6 cooled 6 melts of about 100 atoms (starting temperature 900 to 1100 K) at 7.4 to 8.7 K/ps, under 1 GPa and with its pressure corrected to DFT's, to 45% of their starting temperature, and then to 300 K in a few ps. VASP, in r²SCAN+rVV10 without spin, then relaxed each glass's atoms and volume at 0 K. The melts were cooled under a load, which was chosen to bring six trial glasses near their measured densities. So fast a quench leaves more disorder than a real glass has, and the composition may really crystallise or unmix.", "cell": "Number 6 of 6. One cell's values scatter about the glass's.", "atoms_in_the_cell": {"Ag": 22, "As": 30, "Ge": 19, "Se": 30}, "structure": {"method": "A learned potential's quench, last relaxed in r²SCAN+rVV10 by our DFT code.", "cubic_cell_side_angstrom": 13.339, "positions_angstrom": {"Ag": [[5.98, 3.12, 0.77], [12.76, 1.68, 9.72], [11.02, 7.99, 5.11], [0.74, 11.36, 12.74], [8.88, 8.57, 6.93], [3.25, 12.55, 11.65], [5.57, 12.69, 9.32], [8.7, 10.52, 9.03], [5.57, 5.37, 12.51], [8.76, 6.84, 11.16], [0.11, 2.28, 1.8], [7.22, 4.47, 6.61], [10.0, 12.89, 4.1], [11.04, 8.48, 0.15], [6.97, 10.36, 12.15], [1.75, 9.14, 3.5], [1.92, 10.94, 7.65], [10.01, 1.31, 8.73], [5.08, 6.14, 6.57], [2.42, 7.1, 6.62], [5.64, 0.51, 1.93], [2.01, 2.61, 8.1]], "As": [[6.66, 11.76, 5.5], [10.8, 5.39, 5.53], [6.47, 2.72, 8.63], [3.44, 4.29, 0.13], [3.17, 8.51, 11.14], [6.09, 10.11, 8.95], [12.43, 11.06, 6.73], [11.58, 0.36, 0.98], [6.25, 4.15, 3.14], [10.44, 10.59, 5.32], [6.69, 2.5, 4.92], [8.29, 2.19, 13.32], [2.31, 6.56, 3.1], [5.18, 9.72, 2.86], [8.82, 11.79, 6.74], [13.29, 5.95, 2.27], [7.83, 12.59, 2.63], [11.51, 10.96, 9.01], [4.44, 3.73, 7.54], [12.06, 4.31, 3.68], [4.61, 5.83, 3.98], [7.18, 10.47, 1.53], [10.18, 4.18, 1.96], [11.71, 0.33, 11.82], [3.15, 6.76, 0.76], [7.71, 6.16, 8.59], [6.78, 4.56, 10.26], [3.63, 7.14, 9.11], [8.33, 13.19, 9.89], [0.72, 8.5, 10.65]], "Ge": [[13.32, 11.43, 3.43], [4.31, 4.86, 9.68], [3.62, 2.04, 1.45], [2.51, 4.01, 11.17], [12.16, 5.25, 9.63], [9.1, 13.31, 0.71], [10.46, 2.48, 12.12], [9.52, 3.26, 6.43], [12.67, 5.52, 7.15], [3.66, 1.35, 5.17], [7.84, 7.06, 1.91], [2.19, 12.16, 2.32], [9.6, 12.37, 11.8], [13.0, 0.11, 6.3], [5.51, 9.86, 6.52], [7.01, 0.9, 11.62], [5.27, 7.34, 2.07], [5.99, 7.69, 9.38], [10.96, 8.58, 8.35]], "Se": [[0.61, 5.48, 11.26], [9.55, 6.16, 0.44], [12.03, 2.06, 7.27], [0.32, 8.7, 12.99], [5.72, 12.58, 12.77], [0.49, 10.97, 9.97], [12.02, 11.35, 1.29], [1.79, 1.83, 10.66], [12.63, 8.1, 3.0], [8.14, 5.55, 3.75], [2.26, 2.74, 3.24], [6.72, 8.05, 5.67], [5.57, 0.06, 6.84], [9.02, 2.09, 4.32], [11.19, 7.3, 10.48], [1.94, 0.34, 0.38], [3.18, 9.49, 5.9], [3.31, 10.17, 1.33], [5.09, 1.74, 10.45], [10.21, 3.82, 10.14], [12.55, 0.45, 3.98], [3.64, 10.58, 9.85], [13.1, 7.9, 7.24], [9.57, 10.01, 11.63], [2.0, 0.21, 6.81], [6.41, 7.75, 11.8], [4.07, 12.7, 3.71], [1.38, 4.67, 6.44], [11.91, 3.79, 0.21], [8.87, 9.09, 2.59]]}}, "density": {"method": "The volume that VASP's r²SCAN+rVV10 gave after the learned potential's quench.", "known_error": "It was about 4% under the measured density in 32 chalcogenide glasses and films.", "g_per_cm3": 5.86}, "thermal_conductivity": {"method": "Calculated by the harmonic theory of Allen and Feldman, in r²SCAN+rVV10 without spin, by our plane-wave PAW DFT code. That relaxed the cell's atoms again at its volume, to 0.003 eV/Å, and found its force constants by perturbation theory, at 420 eV and Γ. They were interpolated to 4×4×4 wavevectors. The long-ranged forces of the Born charges are left out in this cell, and the levels there are smeared by 0.05 eV. A mode's diffusivity sums its couplings to the others by the heat flux, and we gave that sum's delta function a Gaussian's standard deviation of 0.39 meV, which is four spacings of the lower half of the modes. The modes have Bose–Einstein statistics, and the structure is frozen at every temperature. Anharmonicity, the long free paths of sound waves, any electrons' heat and a film's interfaces are left out.", "known_error": "It usually reads low, and it failed its check on changes. For about 35 chalcogenide glasses and films at room temperature, it gave a median of about 0.75 of the measured value, and 0.6 to 1.15 for eight in ten. Most bulk selenides read about 0.7, as did Ge₂Sb₂Te₅, the best-measured film, while one laboratory's films and two Te-rich glasses mostly read high. It followed the changes among bulk Ge–Ga–Se glasses, but among like tellurides it did worse than assuming none. Other temperatures are unchecked, and many such glasses soften or crystallise below 600 K.", "at_300_k_w_per_m_k": 0.221, "along_x_y_and_z_at_300_k_w_per_m_k": [0.254, 0.215, 0.194], "by_temperature_w_per_m_k": {"100 K": 0.198, "150 K": 0.211, "200 K": 0.217, "250 K": 0.22, "300 K": 0.221, "400 K": 0.223, "500 K": 0.223, "600 K": 0.224}, "notes_on_the_results": {"cautions": ["Its response to a field was very uneven, or off by over 10% by the program's estimate, so it was run again without the field."]}}, "run_times": ["r²SCAN+rVV10 relaxation, perturbation theory with a field and Allen–Feldman sums in our DFT code (101 atoms): 3,406 s on 16 vCPUs (AMD EPYC).", "r²SCAN+rVV10 relaxation, perturbation theory and Allen–Feldman sums in our DFT code (101 atoms): 2,978 s on 16 vCPUs (AMD EPYC)."]}